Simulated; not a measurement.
{"formula": "CaNi2O4", "space_group": "C2/m", "property": "Bader charges", "method": {"name": "r²SCAN+U (U = 2.4 eV on Ni), with Bader's analysis of the density", "program": "our DFT code", "known_error": "In our tests on over 100 crystals, our DFT code's and VASP's mean charges of an element differed by 0.01 e in the median, and by about 0.3 e at most, in perchlorates, where our DFT code's match a calculation with all the electrons."}, "notes": ["Sites are numbered by element in the order of the structure's list, and are given only where an element's atoms differ by 0.05 e or more.", "A Bader charge is not an oxidation state: in a salt it's usually smaller, and in an alloy it also counts how the atoms share the space.", "Our own script averages the atoms' charges, and gives any maximum of the density on a bond between two like atoms of a non-metal or metalloid to those atoms.", "The remaining notes are on the crystal's structure and ground state.", "In our tests on oxides, the gap in r²SCAN with a U missed measured ones by 0.5 eV on average, and was about as often too wide as too narrow.", "r²SCAN+U can choose the wrong magnetic order, or give one to a crystal that really has none."], "caution": "The crystal's structure or ground state is in some doubt; see the notes after the results.", "values": {"mean_charges_e": {"Ca": 1.56, "Ni": 1.44, "O": -1.11}, "charges_of_unlike_sites_e": {"O1": -1.16, "O2": -1.13, "O3": -1.08}, "mean_basin_volumes_Å3": {"Ca": 12.5, "Ni": 8.2, "O": 12.4}}, "structure": {"cell": {"a": 10.256, "b": 6.291, "c": 6.159, "beta": 127.67}, "sites": [["Ca", "4i", 0.3934, 0, 0.6548], ["Ni", "2a", 0, 0, 0], ["Ni", "2c", 0, 0, 0.5], ["Ni", "4e", 0.25, 0.25, 0], ["O", "4i", 0.2259, 0, 0.2151], ["O", "4i", 0.2762, 0, 0.8536], ["O", "8j", 0.0206, 0.1958, 0.7504]], "relaxed_in": "r²SCAN+U (U = 2.4 eV on Ni)", "starting_structure": "a calculated one from the Materials Project"}, "ground_state": {"method": "r²SCAN+U", "program": "our DFT code", "energy_above_hull_meV_per_atom": 98, "magnetic_order": "ferromagnetic"}, "notes_on_the_results": {"notes": ["The remaining notes are on the crystal's structure and ground state.", "Another structure of this formula, one from the Materials Project in space group Pnma, lies 88 meV per atom below the crystal."]}, "run_times": {"this_property": ["Our DFT code, r²SCAN+U single point with Bader charges (14 atoms, 240 k-points, spin-polarised): 68 s on 16 vCPUs (Intel Xeon)."]}}